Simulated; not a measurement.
{"series": "Permittivity and gap: perovskite SrTiO₃ with 4 Ca for Sr in 8 formula units, with its cations in a quasi-random order, as a (hkl) film at +2% biaxial strain", "what_changes": "the film's plane", "about": "These values are gathered from the members' own records, and the series may have further members that aren't given here. A pair of members is compared in the methods that have both. The methods disagree on it if two put it in opposite orders, each by more than any stated margin, and it's otherwise too close to tell if one is within that margin. Signs are counted likewise. A percentage is null where the mean size is within the margin. Agreement between methods doesn't show that they're right.", "quantities": [{"quantity": "1000 over the static permittivity normal to the film", "methods_and_checks": ["DFT in VASP at 0 K, in small ordered cells, from structures that the learned potential PET-MAD proposed. Each functional has its own relaxations. A ferroelectric cell's permittivity is that of one frozen domain. So a dopant or strain that makes it more polar can lower it here, and yet raise it at room temperature, by bringing the Curie point nearer. No such permittivity has a check against measurements. Of the checks against measurements that bear on such cells, r²SCAN+rVV10 passed 2 and missed 4, as the members' records say. It missed the check of changes with doping and alloying. A doped cell is one arrangement in one shape of cell, either of which can decide the sign of a change. Undoped SrTiO₃ is slightly ferroelectric here in r²SCAN+rVV10 and PBEsol, but not in the LDA, so a change that undoes this can raise its permittivity. The real crystal isn't polar even when cold, because of its ions' quantum motion, which is left out here."], "members": [{"member": "(001)", "note": "As the cell repeats, its added Ca atoms form an endless network of sites under 4 Å apart. Its own record lists a doubt."}, {"member": "(110)", "note": "As the cell repeats, its added Ca atoms form an endless network of sites under 4 Å apart. Its own record lists a doubt."}, {"member": "(111)", "note": "As the cell repeats, its added Ca atoms form an endless network of sites under 4 Å apart. Its own record lists a doubt."}]}, {"quantity": "1000 over the mean static permittivity", "methods_and_checks": ["DFT in VASP at 0 K, in small ordered cells, from structures that the learned potential PET-MAD proposed. Each functional has its own relaxations. A ferroelectric cell's permittivity is that of one frozen domain. So a dopant or strain that makes it more polar can lower it here, and yet raise it at room temperature, by bringing the Curie point nearer. No such permittivity has a check against measurements. Of the checks against measurements that bear on such cells, r²SCAN+rVV10 passed 2 and missed 4, as the members' records say. It missed the check of changes with doping and alloying. A doped cell is one arrangement in one shape of cell, either of which can decide the sign of a change. Undoped SrTiO₃ is slightly ferroelectric here in r²SCAN+rVV10 and PBEsol, but not in the LDA, so a change that undoes this can raise its permittivity. The real crystal isn't polar even when cold, because of its ions' quantum motion, which is left out here."], "members": [{"member": "(001)", "note": "As the cell repeats, its added Ca atoms form an endless network of sites under 4 Å apart. Its own record lists a doubt."}, {"member": "(110)", "note": "As the cell repeats, its added Ca atoms form an endless network of sites under 4 Å apart. Its own record lists a doubt.", "r²SCAN+rVV10": 9.0}, {"member": "(111)", "note": "As the cell repeats, its added Ca atoms form an endless network of sites under 4 Å apart. Its own record lists a doubt.", "PBEsol": 8.0}]}, {"quantity": "the permittivity between fields of ±1 MV/cm normal to the film", "methods_and_checks": ["DFT in VASP at 0 K, in small ordered cells, from structures that the learned potential PET-MAD proposed. Each functional has its own relaxations. Of the checks against measurements that bear on such cells, r²SCAN+rVV10 passed none and missed 1, as the members' records say. A doped cell is one arrangement in one shape of cell, either of which can decide the sign of a change."], "members": [{"member": "(001)", "note": "As the cell repeats, its added Ca atoms form an endless network of sites under 4 Å apart. Its own record lists a doubt."}, {"member": "(110)", "note": "As the cell repeats, its added Ca atoms form an endless network of sites under 4 Å apart. Its own record lists a doubt."}, {"member": "(111)", "note": "As the cell repeats, its added Ca atoms form an endless network of sites under 4 Å apart. The field switches it in r²SCAN+rVV10 and the LDA. Its own record lists a doubt."}]}, {"quantity": "the gap, in eV", "methods_and_checks": ["DFT in VASP at 0 K, in small ordered cells, from structures that the learned potential PET-MAD proposed. Each functional has its own relaxations, but for the hybrids and any G₀W₀, which are on the r²SCAN+rVV10 structures. Of the checks against measurements that bear on such cells, HSE06 passed 1 and missed none, as the members' records say. A doped cell is one arrangement in one shape of cell, either of which can decide the sign of a change."], "members": [{"member": "(001)", "note": "As the cell repeats, its added Ca atoms form an endless network of sites under 4 Å apart. Its own record lists a doubt.", "r²SCAN+rVV10": 2.67, "PBEsol": 2.34, "LDA": 2.23, "HSE06": 3.83, "dielectric-dependent hybrid": 3.9}, {"member": "(110)", "note": "As the cell repeats, its added Ca atoms form an endless network of sites under 4 Å apart. Its own record lists a doubt.", "r²SCAN+rVV10": 2.59, "PBEsol": 2.24, "LDA": 2.13, "HSE06": 3.74, "dielectric-dependent hybrid": 3.78}, {"member": "(111)", "note": "As the cell repeats, its added Ca atoms form an endless network of sites under 4 Å apart. Its own record lists a doubt.", "r²SCAN+rVV10": 2.51, "PBEsol": 2.17, "LDA": 2.1, "HSE06": 3.65, "dielectric-dependent hybrid": 3.69}], "agreement": {"margin": 0.02, "all methods": {"on_each_member's_sign": {"agree": 3, "disagree": 0}, "on_each_pair's_order": {"agree": 3, "disagree": 0}}, "PBEsol against r²SCAN+rVV10": {"on_each_member's_sign": {"agree": 3, "disagree": 0}, "on_each_pair's_order": {"agree": 3, "disagree": 0}, "mean_difference": -0.34, "mean_absolute_difference_as_percent_of_the_mean_size": 13.1, "mean_absolute_difference_in_changes_between_members_as_percent_of_their_mean_size": 12.5}, "LDA against r²SCAN+rVV10": {"on_each_member's_sign": {"agree": 3, "disagree": 0}, "on_each_pair's_order": {"agree": 3, "disagree": 0}, "mean_difference": -0.437, "mean_absolute_difference_as_percent_of_the_mean_size": 16.9, "mean_absolute_difference_in_changes_between_members_as_percent_of_their_mean_size": 31.3}, "HSE06 against r²SCAN+rVV10": {"on_each_member's_sign": {"agree": 3, "disagree": 0}, "on_each_pair's_order": {"agree": 3, "disagree": 0}, "mean_difference": 1.15, "mean_absolute_difference_as_percent_of_the_mean_size": 44.4, "mean_absolute_difference_in_changes_between_members_as_percent_of_their_mean_size": 12.5}, "dielectric-dependent hybrid against r²SCAN+rVV10": {"on_each_member's_sign": {"agree": 3, "disagree": 0}, "on_each_pair's_order": {"agree": 3, "disagree": 0}, "mean_difference": 1.2, "mean_absolute_difference_as_percent_of_the_mean_size": 46.3, "mean_absolute_difference_in_changes_between_members_as_percent_of_their_mean_size": 31.2}}}]}